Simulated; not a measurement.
{"formula": "SrSiN2", "space_group": "P2_1/c", "property": "point defect", "of": {"defect": "interstitial H"}, "method": {"name": "DD-RSH-CAM supercell at one k-point, with the atoms held where r²SCAN left them after a search in PBEsol, and corrected for its size", "program": "VASP 6.6.1, with our DFT code for the band gap and the permittivities, and pydefect 0.10.1 for the correction", "known_error": "Hydrogen's levels were 0.13 eV from measured ones on average in eight semiconductors, though in wide gaps it came out deep where a shallow state is also seen."}, "notes": ["Charges from +1 to −1 were calculated, in a supercell of 64 atoms whose images lie 9.6 Å apart. There, at one mean-value k-point, away from Γ, VASP relaxed twelve defect structures with PBEsol, and then, with r²SCAN, the best at each charge that the defect held. A relaxation stops, often at its first step in the second functional, once it is predicted to gain under 4 meV more in the first or 8 meV in the second, and that gain is counted. One that runs out of steps may have up to 50 meV left. The size correction (after Kumagai and Oba) uses a static permittivity of 13.7 to 16.0 by axis.", "VASP then ran DD-RSH-CAM on four of the defect's structures and on the perfect cell, with the atoms held. Those are the states that were stable in r²SCAN or might become so, and the hybrid hasn't tested any other charge. The valence-band top is the perfect cell's highest level, moved by r²SCAN's step from its k-point to the true top, and the gap of 4.8 eV is DD-RSH-CAM's by our DFT code. DD-RSH-CAM's share of exact exchange falls from 100% at short range to 23% at long range, which is the inverse of the crystal's electronic permittivity, and is half way between at 0.3 Å.", "Only its likeliest places were calculated, so a lower one may have been missed. Only the nearest neighbours are listed, so longer bonds may be left out.", "The remaining notes are on the crystal's structure and ground state.", "The gap in r²SCAN is typically 20 to 30% too narrow, by our tests."], "values": {"host_band_gap_eV": 4.84, "stable_charges": [1, -1], "transition_levels": [{"charges": "+1/-1", "above_valence_band_eV": 2.96, "below_conduction_band_eV": 1.88}]}, "structure": {"cell": {"a": 5.995, "b": 7.273, "c": 5.509, "beta": 113.49}, "sites": [["Sr", "4e", 0.1617, 0.0707, 0.3241], ["Si", "4e", 0.3926, 0.6413, 0.4343], ["N", "4e", 0.2819, 0.7274, 0.1188], ["N", "4e", 0.2932, 0.0899, 0.9162]], "relaxed_in": "r²SCAN", "starting_structure": "a measured one from the Crystallography Open Database"}, "ground_state": {"method": "r²SCAN", "program": "our DFT code", "energy_above_hull_meV_per_atom": 0, "magnetic_order": "none"}, "notes_on_the_results": {"notes": ["As the Fermi level rises through the gap, the defect's charge goes from +1 to −1. (+1/−1) lies 2.96 eV above the valence-band top and 1.88 eV below the conduction-band bottom. It takes more than one electron at once (negative U), and there the charge 0 lies 1.44 eV higher.", "Counting from the valence-band top, the study from r²SCAN's energies, in HSE06's gap of 4.1 eV, has (+1/−1) at 2.32 eV. That puts (+1/−1) 1.76 eV below HSE06's conduction-band bottom.", "At a charge of +1, it has 1 N at 1.02 Å. At a charge of −1, it has 1 Si at 1.72 Å and 2 Sr at 2.09 to 2.23 Å."]}, "run_times": {"this_property": ["Our DFT code, r²SCAN DFPT permittivity and Born charges with their ground state (16 atoms, 48 k-points, further k-points of its own for the field's response): 12 s on 16 vCPUs (AMD EPYC).", "Our DFT code, RPA@r²SCAN dielectric matrix at one q-point with its ground state (16 atoms, 4 k-points, 919 empty bands, 150 eV screening cutoff): 19 s on 16 vCPUs (AMD EPYC).", "Our DFT code, DD-RSH-CAM single point (16 atoms, 24 k-points): 33 s on 16 vCPUs (AMD EPYC).", "Our DFT code, DD-RSH-CAM's screened stand-in single point with band energies (16 atoms, 24 k-points, bands at 3 k-points): 80 s on 16 vCPUs (Intel Xeon).", "Our DFT code, r²SCAN single point (16 atoms, 48 k-points): 7 s on 4 vCPUs (AMD EPYC).", "Our DFT code, HSE06 single point with band energies (16 atoms, 24 k-points, bands at 3 k-points): 47 s on 16 vCPUs (AMD EPYC).", "Our DFT code, r²SCAN single point with band energies (16 atoms, 90 k-points, bands at 4 k-points): 13 s on 4 vCPUs (AMD EPYC).", "Our DFT code, r²SCAN DFPT Γ-point phonons, permittivity and Born charges with their ground state (16 atoms, 48 k-points, further k-points of its own for the field's response): 28 s on 16 vCPUs (AMD EPYC).", "pydefect, finite-size charge corrections, 22 runs: 2 to 5 s each on 4 vCPUs (AMD EPYC), summing to 56 s.", "Its runs, timed or not, include those on the perfect crystal, and the semilocal search for the defect's structures."]}}